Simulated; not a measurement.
{"formula": "GdCuAl", "space_group": "P-62m", "property": "magnetic ground state among collinear orders", "method": {"name": "r²SCAN", "program": "dft", "known_error": "On compounds whose moments are Gd's in our tests, it told rightly whether a magnet has a net moment or is an antiferromagnet in 74 of 88, and gave a net moment to 14 of the 68 antiferromagnets. Its competing phases and elements may have used one too. Put on one zero, their energies agreed within 0.13 meV per atom in nine of ten, but about one magnetic run in fifty ended in another state."}, "notes": ["The moments are spins alone, and a site's is that within a sphere whose radius is about 0.4 of its atom's shortest bond.", "A label such as Cu2 counts that element's sites, in the structure's order.", "The polarisation is averaged over about 0.1 eV.", "r²SCAN can choose the wrong magnetic order in a metal."], "caution": "Some of these results are doubtful; see the notes after them.", "structure": {"cell": {"a": 6.957, "c": 4.143}, "sites": [["Gd", "3f", 0.4156, 0, 0], ["Cu", "1a", 0, 0, 0], ["Cu", "2d", "1/3", "2/3", 0.5], ["Al", "3g", 0.766, 0, 0.5]], "relaxed_in": "r²SCAN", "starting_structure": "a calculated one from the Materials Project"}, "values": {"magnetic_order": "ferromagnetic", "kind_of_order_is_decided_in_this_method": true, "net_moment_μB_per_formula_unit": 7.69, "magnetisation_T": 1.55, "site_moments_μB": {"Gd": 7.19, "Cu2": 0.07}, "spin_polarisation_at_fermi_level_percent": 4, "list_of_orders": [{"order": "parallel spins", "energy_meV_per_magnetic_atom": 0}, {"order": "spins opposed in 1/3 of the Gd–Gd pairs at 3.62 Å and none at 4.14 Å", "energy_meV_per_magnetic_atom": 19.3}, {"order": "spins opposed in none of the Gd–Gd pairs at 3.62 Å and half at 4.14 Å", "energy_meV_per_magnetic_atom": 25}, {"order": "spins opposed in none of the Gd–Gd pairs at 3.62 Å and all at 4.14 Å", "energy_meV_per_magnetic_atom": 39}]}, "measured": ["Measured: saturation moment per atom 2.33 μB (Fe2P type, printed per rare-earth atom)."], "ground_state": {"method": "r²SCAN", "program": "dft", "energy_above_hull_meV_per_atom": 0}, "notes_on_the_results": {"notes": ["By their coarse meshes of k-points, the list's energies can be several meV off.", "Learned potentials relaxed some other structures of this formula and put them higher, and DFT didn't calculate them, so one may still be lower.", "This is the lowest state found from ten collinear starts. The list's distances and energies, per Gd, are from rougher runs with fewer k-points, on the structure relaxed from parallel spins. With the two compared states relaxed and with the full k-points, the best other state lies 12.6 meV per Gd higher. The list leaves out further states, from +40 up."]}}